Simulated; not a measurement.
{"material": "Pd on AlN(10-10)", "family": "contacts to nitride semiconductors", "design": {"semiconductor": "AlN", "face": "(10-10)", "contact": "Pd"}, "name": "Pd on AlN(10-10)", "semiconductor": "AlN", "semiconductor_face": "(10-10)", "contact": "Pd", "contact_structure": "fcc", "contact_space_group": "Fm-3m", "spin": "none, so any magnetic order is left out", "terminating_element": null, "segregated_element": null, "method": "Periodic cells of alternating semiconductor and contact, each with two interfaces and its own orientation of the contact, which takes the strain. The learned potential PET-MAD chose each cell's endings and arrangement. Our DFT code then relaxed all but the semiconductor's middle in r²SCAN (PAW, 480 eV). A barrier joins r²SCAN's Fermi level to the bulk's HSE06 band edges through the electrostatic potential in that middle, with spin–orbit coupling in the valence edge. It and the interface energy are means of the cell's two interfaces. The interface energy is against the bulk semiconductor and the strained contact, whose strain energy is the learned potential's, at the chemical potentials given, which are in the middle of any range that is left free, and against the pure element for any added atoms. That with no reservoir has each cell at the potentials that favour it least, of those that the two crystals allow. A relaxation has settled once its forces are under 0.12 eV/Å and the next step promises under 0.03 eV, or once they are under 0.35 eV/Å and two steps have gained under 0.03 eV.", "check_against_measurements": {"summary": "This method failed its comparison with measurements on such contacts. Against published electron barriers of 13 contacts on GaN and AlN, it was 1.16 eV off (root mean square), though studies of n-type and p-type layers differ by more than that among themselves. Within one study, the difference between two contacts was 1.00 eV off, which is worse than the 0.42 eV of predicting none. AlGaN₂, BN, most compounds and interface energies are unchecked. That comparison came before the search was made to favour stoichiometric faces, and a rerun of most of its cases was still worse than predicting none. The calculated gaps of GaN and AlN are 3.15 and 5.61 eV, against a measured 3.43 (Liu et al., MRS Proceedings) and 6.02 (Physical Review B 82, 075208, 2010). So these values are this method's, and aren't known to be a real contact's.", "properties": {}}, "notes": ["every interface is clean and at 0 K; the search lets the outer 3 to 4 Å of each crystal mix, which for a reactive metal can take up most or all of the contact, as that may be only 11 Å thick", "the search is short and can miss the lowest arrangement, and the barriers have no image lowering or band bending", "the k-mesh is shifted to leave out the zone's centre, so states at a band's very edge aren't sampled; a negative barrier means that the Fermi level lies in the band, and its size is rough", "VASP supplied the band edges' small steps from the k-mesh to the true extrema, and the spin–orbit shift", "in choosing the cells, any more or less N than a stoichiometric face has was priced at whichever end of the semiconductor's range of chemical potentials favours it least"], "electron_barrier_eV": 3.59, "hole_barrier_eV": 2.02, "hse06_band_gap_eV": 5.61, "interface_energy_J_per_m2": 2.14, "interface_energy_with_no_reservoir_J_per_m2": 2.14, "values_are": "means over the cells", "cells_without_a_result": 0, "barrier_standard_error_eV": 0.19, "barrier_standard_error_is": "from the 0.27 eV by which such a contact's cells usually scatter", "chemical_potentials_against_the_elements_eV": {"Al": -1.63, "N": -1.63, "Pd": 0.0}, "cells": [{"contact_face": "(311)", "contact_strains_percent": [0.5, -2.9], "area_angstrom2": 61.8, "formula": "Al72N72Pd55", "electron_barrier_eV": 3.54, "hole_barrier_eV": 2.07, "interface_energy_J_per_m2": 2.24, "k_mesh": [4, 4, 1], "largest_force_eV_per_angstrom": 0.118, "relaxation_settled": true, "thickest_mixed_layer_angstrom": 0.0, "contact_atoms": 55, "contact_atoms_over_3.6_angstrom_from_the_semiconductors": 36, "structure_from_the_learned_potential": {"lattice_angstrom": [[-6.212, 0.0, 0.0], [-3.106, -9.947, 0.0], [2.176, -2.772, 37.966]], "species": ["Pd", "Pd", "Pd", "Pd", "Pd", "Pd", "Pd", "Pd", "Pd", "Pd", "Pd", "Pd", "Pd", "Pd", "Pd", "Al", "Al", "Al", "N", "N", "N", "Al", "N", "Al", "N", "Al", "N", "Al", "Al", "N", "N", "Al", "N", "Al", "N", "Al", "Al", "N", "N", "N", "N", "N", "N", "Al", "Al", "Al", "Al", "Al", "N", "Al", "N", "Al", "N", "Al", "N", "Al", "N", "Al", "N", "Al", "N", "Al", "N", "Al", "N", "Al", "N", "Al", "N", "Al", "N", "Al", "N", "Al", "N", "Al", "N", "Al", "N", "Al", "N", "Al", "N", "Al", "N", "Al", "N", "Al", "N", "Al", "N", "Al", "N", "Al", "N", "Al", "N", "Al", "N", "Al", "N", "Al", "N", "Al", "N", "Al", "N", "Al", "N", "Al", "N", "Al", "N", "Al", "N", "Al", "N", "Al", "N", "Al", "N", "Al", "N", "Al", "N", "Al", "N", "Al", "Al", "Al", "Al", "N", "N", "N", "N", "N", "N", "Al", "N", "Al", "Al", "N", "Al", "N", "Al", "N", "N", "Al", "Al", "N", "Al", "Al", "N", "N", "Al", "N", "N", "Al", "Al", "Pd", "Pd", "Pd", "Pd", "Pd", "Pd", "Pd", "Pd", "Pd", "Pd", "Pd", "Pd", "Pd", "Pd", "Pd", "Pd", "Pd", "Pd", "Pd", "Pd", "Pd", "Pd", "Pd", "Pd", "Pd", "Pd", "Pd", "Pd", "Pd", "Pd", "Pd", "Pd", "Pd", "Pd", "Pd", "Pd", "Pd", "Pd", "Pd", "Pd"], "cartesian_positions_angstrom": [[-3.682, -5.82, -15.446], [-5.585, -3.784, -15.46], [-1.221, -1.744, -15.422], [-8.05, -7.772, -15.355], [-6.197, -9.699, -15.352], [-4.97, -1.475, -14.285], [-2.961, -3.479, -14.294], [-7.356, -5.394, -14.097], [-3.879, -9.385, -13.986], [-4.784, -4.903, -13.185], [-5.758, -7.384, -13.189], [-3.044, -6.983, -13.096], [-2.577, -1.224, -13.086], [-7.612, -9.157, -13.053], [-6.68, -2.962, -12.956], [-6.237, -0.011, -11.292], [-3.15, -4.947, -11.177], [-6.236, -4.962, -11.188], [-6.233, -1.872, -11.185], [-6.196, -6.841, -11.174], [-3.103, -1.82, -11.113], [-3.112, 0.035, -11.059], [-3.104, -6.795, -11.069], [-4.675, -2.457, -10.366], [-1.584, -4.357, -10.34], [-7.757, -7.446, -10.335], [-4.629, -9.319, -10.317], [-1.559, -2.465, -10.322], [-4.655, -7.443, -10.312], [-7.813, -9.326, -10.301], [-4.684, -4.339, -10.294], [-7.774, -4.963, -8.515], [-4.664, -1.886, -8.534], [-1.538, 0.008, -8.508], [-7.755, -6.856, -8.527], [-4.665, -4.962, -8.499], [-4.674, 0.002, -8.498], [-1.551, -1.886, -8.515], [-4.66, -6.856, -8.512], [-6.212, -9.348, -7.634], [-6.222, -4.373, -7.625], [-3.109, -4.37, -7.624], [-3.107, -9.341, -7.612], [-3.111, -2.468, -7.629], [-6.211, -2.474, -7.625], [-3.101, -7.442, -7.623], [-6.211, -7.446, -7.621], [-3.105, -4.959, -5.826], [-3.104, -6.857, -5.83], [-6.214, -4.96, -5.827], [-6.212, -6.86, -5.828], [-3.106, -9.935, -5.821], [-6.211, -1.886, -5.83], [-6.211, -9.934, -5.829], [-3.107, -1.886, -5.832], [-4.659, -7.446, -4.931], [-4.659, -9.345, -4.931], [-7.765, -7.446, -4.931], [-7.765, -9.345, -4.931], [-1.553, -2.472, -4.931], [-1.553, -4.371, -4.931], [-4.659, -2.472, -4.931], [-4.659, -4.371, -4.931], [-1.553, -4.959, -3.138], [-7.765, -6.858, -3.138], [-4.659, -4.959, -3.138], [-4.659, -6.858, -3.138], [-7.765, -9.932, -3.138], [-4.659, -1.885, -3.138], [-4.659, -9.932, -3.138], [-1.553, -1.885, -3.138], [-3.106, -7.446, -2.242], [-3.106, -9.345, -2.242], [-6.212, -7.446, -2.242], [-6.212, -9.345, -2.242], [-6.212, -2.472, -2.242], [-6.212, -4.371, -2.242], [-3.106, -2.472, -2.242], [-3.106, -4.371, -2.242], [-6.212, -4.959, -0.448], [-6.212, -6.858, -0.448], [-3.106, -4.959, -0.448], [-3.106, -6.858, -0.448], [-6.212, -9.932, -0.448], [-3.106, -1.885, -0.448], [-3.106, -9.932, -0.448], [-6.212, -1.885, -0.448], [-7.765, -7.446, 0.448], [-7.765, -9.345, 0.448], [-4.659, -7.446, 0.448], [-4.659, -9.345, 0.448], [-4.659, -2.472, 0.448], [-4.659, -4.371, 0.448], [-1.553, -2.472, 0.448], [-1.553, -4.371, 0.448], [-4.659, -4.959, 2.242], [-4.659, -6.858, 2.242], [-1.553, -4.959, 2.242], [-7.765, -6.858, 2.242], [-4.659, -9.932, 2.242], [-1.553, -1.885, 2.242], [-7.765, -9.932, 2.242], [-4.659, -1.885, 2.242], [-6.212, -7.446, 3.138], [-6.212, -9.345, 3.138], [-3.106, -7.446, 3.138], [-3.106, -9.345, 3.138], [-3.106, -2.472, 3.138], [-3.106, -4.371, 3.138], [-6.212, -2.472, 3.138], [-6.212, -4.371, 3.138], [-3.106, -4.959, 4.931], [-3.106, -6.858, 4.931], [-6.212, -4.959, 4.931], [-6.212, -6.858, 4.931], [-3.106, -9.932, 4.931], [-6.212, -1.885, 4.931], [-6.212, -9.932, 4.931], [-3.106, -1.885, 4.931], [-4.658, -7.446, 5.824], [-4.661, -9.344, 5.832], [-7.765, -7.448, 5.825], [-7.765, -9.347, 5.831], [-1.553, -2.472, 5.824], [-1.551, -4.37, 5.826], [-4.657, -2.472, 5.831], [-4.66, -4.369, 5.829], [-7.757, -4.958, 7.619], [-4.656, -4.952, 7.624], [-4.66, 0.016, 7.626], [-1.559, 0.02, 7.63], [-4.657, -6.855, 7.616], [-1.551, -1.877, 7.618], [-7.766, -6.858, 7.62], [-4.654, -1.884, 7.638], [-3.094, -4.36, 8.505], [-3.106, -9.342, 8.519], [-6.221, -2.481, 8.5], [-6.21, -4.368, 8.525], [-6.209, -7.45, 8.499], [-3.11, -7.45, 8.502], [-6.224, -9.346, 8.538], [-3.086, -2.466, 8.52], [-6.205, -6.824, 10.286], [-3.09, -4.948, 10.302], [-6.244, -1.861, 10.305], [-3.121, -6.83, 10.306], [-0.01, 0.024, 10.326], [-6.206, -4.948, 10.348], [-3.062, -1.852, 10.352], [-3.124, 0.031, 10.365], [-4.652, -2.462, 11.073], [-4.635, -4.308, 11.085], [-4.664, -9.274, 11.091], [-7.77, -7.42, 11.152], [-1.549, -4.369, 11.176], [-7.797, -9.293, 11.184], [-4.662, -7.422, 11.185], [-1.542, -2.504, 11.292], [-1.951, -5.531, 12.935], [-4.075, -3.878, 13.068], [-5.95, -1.794, 13.086], [-4.63, -9.694, 13.088], [-6.262, -7.485, 13.156], [-8.157, -9.24, 13.299], [-3.792, -7.231, 13.97], [-3.42, -1.313, 14.073], [-1.594, -3.238, 14.219], [-5.873, -5.23, 14.325], [-7.734, -6.921, 15.362], [-0.904, -0.888, 15.388], [-3.363, -4.938, 15.423], [-5.875, -8.896, 15.386], [-5.242, -2.896, 15.43], [-5.237, -6.546, 16.588], [-4.647, -0.495, 16.503], [-7.134, -4.512, 16.632], [-3.366, -8.487, 16.495], [-2.787, -2.493, 16.589], [-4.63, -4.136, 17.776], [-7.122, -8.119, 17.782], [-6.488, -2.116, 17.777], [-2.764, -6.145, 17.791], [-2.144, -0.129, 17.77], [-4.012, -1.741, 18.971], [-6.489, -5.736, 18.981], [-8.977, -9.708, 18.976], [-2.149, -3.726, 18.97], [-4.622, -7.732, 18.98], [-6.487, -9.352, 20.186], [-5.874, -3.327, 20.166], [-8.359, -7.348, 20.173], [-1.514, -1.356, 20.177], [-4.006, -5.32, 20.16], [-5.837, -6.969, 21.339], [-5.268, -0.994, 21.444], [-7.72, -4.944, 21.331], [-3.995, -8.983, 21.445], [-3.391, -2.927, 21.378]]}, "structure_relaxed_in_r2scan": {"lattice_angstrom": [[-6.212, 0.0, 0.0], [-3.106, -9.947, 0.0], [2.156, -2.752, 38.003]], "species": ["Pd", "Pd", "Pd", "Pd", "Pd", "Pd", "Pd", "Pd", "Pd", "Pd", "Pd", "Pd", "Pd", "Pd", "Pd", "Al", "Al", "Al", "N", "N", "N", "Al", "N", "Al", "N", "Al", "N", "Al", "Al", "N", "N", "Al", "N", "Al", "N", "Al", "Al", "N", "N", "N", "N", "N", "N", "Al", "Al", "Al", "Al", "Al", "N", "Al", "N", "Al", "N", "Al", "N", "Al", "N", "Al", "N", "Al", "N", "Al", "N", "Al", "N", "Al", "N", "Al", "N", "Al", "N", "Al", "N", "Al", "N", "Al", "N", "Al", "N", "Al", "N", "Al", "N", "Al", "N", "Al", "N", "Al", "N", "Al", "N", "Al", "N", "Al", "N", "Al", "N", "Al", "N", "Al", "N", "Al", "N", "Al", "N", "Al", "N", "Al", "N", "Al", "N", "Al", "N", "Al", "N", "Al", "N", "Al", "N", "Al", "N", "Al", "N", "Al", "N", "Al", "N", "Al", "Al", "Al", "Al", "N", "N", "N", "N", "N", "N", "Al", "N", "Al", "Al", "N", "Al", "N", "Al", "N", "N", "Al", "Al", "N", "Al", "Al", "N", "N", "Al", "N", "N", "Al", "Al", "Pd", "Pd", "Pd", "Pd", "Pd", "Pd", "Pd", "Pd", "Pd", "Pd", "Pd", "Pd", "Pd", "Pd", "Pd", "Pd", "Pd", "Pd", "Pd", "Pd", "Pd", "Pd", "Pd", "Pd", "Pd", "Pd", "Pd", "Pd", "Pd", "Pd", "Pd", "Pd", "Pd", "Pd", "Pd", "Pd", "Pd", "Pd", "Pd", "Pd"], "cartesian_positions_angstrom": [[-3.659, -5.83, -15.474], [-5.588, -3.79, -15.484], [-1.218, -1.785, -15.415], [-8.023, -7.785, -15.381], [-6.178, -9.733, -15.378], [-4.948, -1.484, -14.307], [-2.988, -3.471, -14.284], [-7.371, -5.379, -14.092], [-3.862, -9.405, -13.971], [-4.784, -4.954, -13.233], [-5.764, -7.399, -13.168], [-3.019, -6.999, -13.102], [-2.554, -1.228, -13.085], [-7.587, -9.176, -13.108], [-6.64, -2.947, -12.953], [-6.236, 0.003, -11.309], [-3.159, -4.937, -11.194], [-6.234, -4.948, -11.209], [-6.236, -1.858, -11.171], [-6.199, -6.826, -11.163], [-3.1, -1.802, -11.102], [-3.123, 0.052, -11.07], [-3.102, -6.782, -11.065], [-4.673, -2.451, -10.37], [-1.586, -4.351, -10.337], [-7.76, -7.439, -10.335], [-4.634, -9.312, -10.311], [-1.561, -2.457, -10.319], [-4.655, -7.435, -10.317], [-7.82, -9.318, -10.287], [-4.687, -4.331, -10.283], [-7.775, -4.96, -8.527], [-4.666, -1.882, -8.528], [-1.54, 0.012, -8.517], [-7.757, -6.852, -8.52], [-4.666, -4.957, -8.507], [-4.678, 0.006, -8.504], [-1.552, -1.882, -8.507], [-4.661, -6.852, -8.507], [-6.213, -9.346, -7.631], [-6.224, -4.371, -7.623], [-3.109, -4.368, -7.621], [-3.11, -9.339, -7.608], [-3.113, -2.468, -7.631], [-6.212, -2.474, -7.627], [-3.103, -7.441, -7.626], [-6.212, -7.445, -7.623], [-3.105, -4.958, -5.83], [-3.105, -6.856, -5.827], [-6.214, -4.96, -5.831], [-6.212, -6.859, -5.825], [-3.107, -9.935, -5.824], [-6.211, -1.885, -5.827], [-6.212, -9.934, -5.833], [-3.107, -1.884, -5.828], [-4.659, -7.446, -4.931], [-4.659, -9.345, -4.931], [-7.765, -7.446, -4.931], [-7.765, -9.345, -4.931], [-1.553, -2.472, -4.931], [-1.553, -4.371, -4.931], [-4.659, -2.472, -4.931], [-4.659, -4.371, -4.931], [-1.553, -4.959, -3.138], [-7.765, -6.858, -3.138], [-4.659, -4.959, -3.138], [-4.659, -6.858, -3.138], [-7.765, -9.932, -3.138], [-4.659, -1.885, -3.138], [-4.659, -9.932, -3.138], [-1.553, -1.885, -3.138], [-3.106, -7.446, -2.242], [-3.106, -9.345, -2.242], [-6.212, -7.446, -2.242], [-6.212, -9.345, -2.242], [-6.212, -2.472, -2.242], [-6.212, -4.371, -2.242], [-3.106, -2.472, -2.242], [-3.106, -4.371, -2.242], [-6.212, -4.959, -0.448], [-6.212, -6.858, -0.448], [-3.106, -4.959, -0.448], [-3.106, -6.858, -0.448], [-6.212, -9.932, -0.448], [-3.106, -1.885, -0.448], [-3.106, -9.932, -0.448], [-6.212, -1.885, -0.448], [-7.765, -7.446, 0.448], [-7.765, -9.345, 0.448], [-4.659, -7.446, 0.448], [-4.659, -9.345, 0.448], [-4.659, -2.472, 0.448], [-4.659, -4.371, 0.448], [-1.553, -2.472, 0.448], [-1.553, -4.371, 0.448], [-4.659, -4.959, 2.242], [-4.659, -6.858, 2.242], [-1.553, -4.959, 2.242], [-7.765, -6.858, 2.242], [-4.659, -9.932, 2.242], [-1.553, -1.885, 2.242], [-7.765, -9.932, 2.242], [-4.659, -1.885, 2.242], [-6.212, -7.446, 3.138], [-6.212, -9.345, 3.138], [-3.106, -7.446, 3.138], [-3.106, -9.345, 3.138], [-3.106, -2.472, 3.138], [-3.106, -4.371, 3.138], [-6.212, -2.472, 3.138], [-6.212, -4.371, 3.138], [-3.106, -4.959, 4.931], [-3.106, -6.858, 4.931], [-6.212, -4.959, 4.931], [-6.212, -6.858, 4.931], [-3.106, -9.932, 4.931], [-6.212, -1.885, 4.931], [-6.212, -9.932, 4.931], [-3.106, -1.885, 4.931], [-4.659, -7.447, 5.826], [-4.661, -9.345, 5.829], [-7.765, -7.449, 5.828], [-7.765, -9.347, 5.827], [-1.554, -2.474, 5.826], [-1.551, -4.372, 5.824], [-4.657, -2.473, 5.834], [-4.659, -4.37, 5.827], [-7.758, -4.962, 7.621], [-4.658, -4.956, 7.626], [-4.662, 0.012, 7.626], [-1.56, 0.016, 7.631], [-4.659, -6.858, 7.613], [-1.555, -1.881, 7.614], [-7.767, -6.861, 7.618], [-4.654, -1.888, 7.635], [-3.096, -4.363, 8.499], [-3.106, -9.345, 8.511], [-6.224, -2.484, 8.503], [-6.213, -4.372, 8.52], [-6.209, -7.452, 8.507], [-3.112, -7.454, 8.508], [-6.225, -9.349, 8.528], [-3.088, -2.47, 8.531], [-6.205, -6.828, 10.282], [-3.094, -4.952, 10.3], [-6.247, -1.865, 10.286], [-3.121, -6.836, 10.296], [-0.014, 0.018, 10.323], [-6.21, -4.952, 10.353], [-3.066, -1.857, 10.348], [-3.125, 0.027, 10.359], [-4.662, -2.458, 11.088], [-4.637, -4.304, 11.072], [-4.665, -9.274, 11.074], [-7.771, -7.424, 11.161], [-1.558, -4.366, 11.168], [-7.8, -9.297, 11.17], [-4.66, -7.427, 11.205], [-1.535, -2.502, 11.307], [-1.938, -5.535, 12.939], [-4.077, -3.89, 13.057], [-5.922, -1.77, 13.123], [-4.643, -9.715, 13.08], [-6.266, -7.486, 13.192], [-8.137, -9.24, 13.288], [-3.78, -7.234, 13.937], [-3.403, -1.332, 14.095], [-1.561, -3.251, 14.193], [-5.856, -5.232, 14.333], [-7.733, -6.894, 15.374], [-0.908, -0.884, 15.405], [-3.348, -4.906, 15.413], [-5.879, -8.885, 15.399], [-5.226, -2.9, 15.45], [-5.22, -6.529, 16.6], [-4.641, -0.49, 16.503], [-7.122, -4.487, 16.634], [-3.354, -8.479, 16.484], [-2.77, -2.483, 16.605], [-4.618, -4.129, 17.794], [-7.124, -8.118, 17.79], [-6.48, -2.101, 17.795], [-2.744, -6.137, 17.795], [-2.146, -0.117, 17.775], [-4.015, -1.733, 18.991], [-6.494, -5.728, 18.99], [-8.976, -9.703, 18.994], [-2.146, -3.719, 18.984], [-4.62, -7.728, 18.982], [-6.483, -9.349, 20.203], [-5.891, -3.316, 20.198], [-8.371, -7.351, 20.186], [-1.517, -1.345, 20.196], [-4.026, -5.315, 20.167], [-5.86, -6.962, 21.353], [-5.281, -0.983, 21.486], [-7.735, -4.955, 21.349], [-4.011, -8.969, 21.473], [-3.414, -2.934, 21.395]]}}, {"contact_face": "(311)", "contact_strains_percent": [4.9, -6.9], "area_angstrom2": 61.8, "formula": "Al72N72Pd53", "electron_barrier_eV": 3.63, "hole_barrier_eV": 1.98, "interface_energy_J_per_m2": 2.04, "k_mesh": [6, 2, 1], "largest_force_eV_per_angstrom": 0.064, "relaxation_settled": true, "thickest_mixed_layer_angstrom": 0.0, "contact_atoms": 53, "contact_atoms_over_3.6_angstrom_from_the_semiconductors": 35, "structure_from_the_learned_potential": {"lattice_angstrom": [[0.0, 4.974, 0.0], [-12.424, 0.0, 0.0], [5.381, -2.708, 37.617]], "species": ["Pd", "Pd", "Pd", "Pd", "Pd", "Pd", "Pd", "Pd", "Pd", "Pd", "Pd", "Pd", "Pd", "Pd", "Al", "Al", "Al", "Al", "N", "N", "N", "N", "Al", "N", "N", "N", "Al", "N", "Al", "Al", "N", "Al", "Al", "Al", "Al", "N", "N", "N", "N", "N", "N", "N", "Al", "Al", "Al", "Al", "Al", "N", "Al", "N", "Al", "N", "Al", "N", "Al", "N", "Al", "N", "Al", "N", "Al", "N", "Al", "N", "Al", "N", "Al", "N", "Al", "N", "Al", "N", "Al", "N", "Al", "N", "Al", "N", "Al", "N", "Al", "N", "Al", "N", "Al", "N", "Al", "N", "Al", "N", "Al", "N", "Al", "N", "Al", "N", "Al", "N", "Al", "N", "Al", "N", "Al", "N", "Al", "N", "Al", "N", "Al", "N", "Al", "N", "Al", "N", "Al", "N", "Al", "N", "Al", "N", "Al", "N", "Al", "N", "Al", "N", "Al", "Al", "Al", "Al", "N", "N", "N", "N", "N", "N", "N", "Al", "Al", "Al", "N", "Al", "Al", "Al", "Al", "N", "N", "N", "N", "Al", "N", "N", "N", "N", "Al", "Al", "Al", "Al", "Pd", "Pd", "Pd", "Pd", "Pd", "Pd", "Pd", "Pd", "Pd", "Pd", "Pd", "Pd", "Pd", "Pd", "Pd", "Pd", "Pd", "Pd", "Pd", "Pd", "Pd", "Pd", "Pd", "Pd", "Pd", "Pd", "Pd", "Pd", "Pd", "Pd", "Pd", "Pd", "Pd", "Pd", "Pd", "Pd", "Pd", "Pd", "Pd"], "cartesian_positions_angstrom": [[-10.006, 1.567, -15.346], [-12.317, 5.224, -15.268], [-2.354, 4.168, -15.163], [-7.501, 2.435, -15.237], [-4.934, 3.277, -15.173], [-6.978, 4.919, -13.803], [-4.308, 0.506, -13.621], [-9.659, 4.225, -13.987], [-1.62, 0.955, -13.289], [-0.293, 3.449, -13.273], [-11.317, 1.186, -13.027], [-3.319, 2.971, -13.064], [-6.116, 2.456, -12.958], [-8.77, 1.94, -12.905], [-6.208, 5.026, -11.246], [-3.112, 0.054, -11.214], [-9.311, 4.978, -11.277], [-12.458, 4.985, -11.156], [-9.294, 3.108, -11.19], [-0.012, 3.127, -11.172], [-6.203, 3.161, -11.051], [-3.11, 3.164, -11.05], [-10.861, 2.5, -10.381], [-4.665, 0.636, -10.323], [-10.859, 0.604, -10.34], [-1.567, 0.635, -10.294], [-1.545, 2.512, -10.32], [-7.767, 0.607, -10.331], [-7.77, 2.499, -10.302], [-4.657, 2.514, -10.275], [-10.872, 3.082, -8.555], [-4.664, 4.988, -8.514], [-10.866, 4.978, -8.525], [-1.56, 4.985, -8.498], [-7.768, 4.979, -8.522], [-1.547, 3.093, -8.512], [-7.77, 3.086, -8.505], [-4.658, 3.095, -8.483], [-12.418, 0.599, -7.629], [-3.111, 0.606, -7.618], [-6.217, 0.603, -7.625], [-9.321, 0.598, -7.629], [-12.416, 2.5, -7.631], [-9.326, 2.498, -7.629], [-3.1, 2.505, -7.611], [-6.218, 2.502, -7.61], [-6.213, 0.013, -5.828], [-6.213, 3.089, -5.82], [-3.107, 0.014, -5.824], [-3.104, 3.091, -5.82], [0.002, 0.013, -5.83], [0.002, 3.086, -5.833], [-9.318, 0.012, -5.831], [-9.321, 3.086, -5.832], [-7.765, 2.501, -4.931], [-7.765, 0.602, -4.931], [-4.659, 2.501, -4.931], [-4.659, 0.602, -4.931], [-1.553, 2.501, -4.931], [-1.553, 0.602, -4.931], [-10.871, 2.501, -4.931], [-10.871, 0.602, -4.931], [-4.659, 0.014, -3.138], [-4.659, 3.089, -3.138], [-1.553, 0.014, -3.138], [-1.553, 3.089, -3.138], [-10.871, 0.014, -3.138], [-10.871, 3.089, -3.138], [-7.765, 0.014, -3.138], [-7.765, 3.089, -3.138], [-6.212, 2.501, -2.242], [-6.212, 0.602, -2.242], [-3.106, 2.501, -2.242], [-3.106, 0.602, -2.242], [0.0, 2.501, -2.242], [0.0, 0.602, -2.242], [-9.318, 2.501, -2.242], [-9.318, 0.602, -2.242], [-3.106, 0.014, -0.448], [-3.106, 3.089, -0.448], [0.0, 0.014, -0.448], [0.0, 3.089, -0.448], [-9.318, 0.014, -0.448], [-9.318, 3.089, -0.448], [-6.212, 0.014, -0.448], [-6.212, 3.089, -0.448], [-4.659, 2.501, 0.448], [-4.659, 0.602, 0.448], [-1.553, 2.501, 0.448], [-1.553, 0.602, 0.448], [-10.871, 2.501, 0.448], [-10.871, 0.602, 0.448], [-7.765, 2.501, 0.448], [-7.765, 0.602, 0.448], [-1.553, 0.014, 2.242], [-1.553, 3.089, 2.242], [-10.871, 0.014, 2.242], [-10.871, 3.089, 2.242], [-7.765, 0.014, 2.242], [-7.765, 3.089, 2.242], [-4.659, 0.014, 2.242], [-4.659, 3.089, 2.242], [-3.106, 2.501, 3.138], [-3.106, 0.602, 3.138], [0.0, 2.501, 3.138], [0.0, 0.602, 3.138], [-9.318, 2.501, 3.138], [-9.318, 0.602, 3.138], [-6.212, 2.501, 3.138], [-6.212, 0.602, 3.138], [0.0, 0.014, 4.931], [0.0, 3.089, 4.931], [-9.318, 0.014, 4.931], [-9.318, 3.089, 4.931], [-6.212, 0.014, 4.931], [-6.212, 3.089, 4.931], [-3.106, 0.014, 4.931], [-3.106, 3.089, 4.931], [-1.553, 2.502, 5.825], [-1.552, 0.606, 5.817], [-10.868, 2.501, 5.834], [-10.868, 0.601, 5.832], [-7.765, 2.499, 5.832], [-7.769, 0.6, 5.832], [-4.659, 2.501, 5.826], [-4.661, 0.605, 5.816], [-4.664, 4.991, 7.605], [-1.547, 4.996, 7.606], [-7.775, 4.985, 7.63], [-10.861, 4.99, 7.631], [-1.551, 3.096, 7.621], [-4.658, 3.092, 7.623], [-10.859, 3.088, 7.636], [-7.766, 3.085, 7.631], [-3.107, 0.614, 8.472], [-6.217, 0.601, 8.498], [-12.42, 0.612, 8.502], [-12.424, 2.505, 8.51], [-3.104, 2.506, 8.514], [-6.208, 2.493, 8.516], [-9.319, 0.593, 8.561], [-9.307, 2.492, 8.537], [-3.105, 5.008, 10.263], [-6.214, 4.986, 10.295], [-12.422, 5.007, 10.303], [-12.419, 3.133, 10.313], [-3.095, 3.136, 10.324], [-6.195, 3.1, 10.322], [-9.285, 3.091, 10.355], [-9.312, 4.981, 10.392], [-4.653, 0.685, 11.027], [-1.565, 0.696, 11.022], [-10.895, 0.646, 11.154], [-7.74, 0.619, 11.177], [-10.875, 2.512, 11.167], [-1.544, 2.553, 11.212], [-4.64, 2.539, 11.233], [-7.726, 2.488, 11.259], [-7.306, 4.418, 12.896], [-4.572, 0.085, 12.96], [-1.853, 0.542, 13.029], [-11.578, 0.898, 13.145], [-10.242, 3.614, 13.306], [-0.728, 3.173, 13.645], [-3.608, 2.631, 13.69], [-6.352, 1.966, 13.746], [-9.018, 1.109, 13.881], [-5.709, 4.226, 15.147], [-8.26, 3.35, 15.171], [-3.154, 0.086, 15.233], [-0.661, 1.006, 15.344], [-10.772, 2.231, 15.438], [-0.172, 3.689, 16.544], [-10.131, 4.754, 16.435], [-2.594, 2.679, 16.342], [-5.103, 1.775, 16.227], [-7.648, 0.855, 16.255], [-1.995, 0.325, 17.66], [-11.912, 1.29, 17.768], [-4.487, 4.341, 17.526], [-6.986, 3.381, 17.5], [-9.419, 2.32, 17.704], [-3.89, 1.949, 18.706], [-1.385, 2.888, 18.896], [-6.397, 0.962, 18.657], [-8.815, -0.126, 18.894], [-11.282, 3.837, 18.993], [-5.797, 3.534, 19.874], [-3.296, 4.506, 19.95], [-8.216, 2.414, 20.056], [-10.693, 1.4, 20.144], [-0.793, 0.473, 20.08], [-7.502, -0.021, 21.367], [-5.128, 1.157, 21.034], [-9.996, 3.922, 21.504], [-12.561, 3.034, 21.394], [-2.674, 2.136, 21.237]]}, "structure_relaxed_in_r2scan": {"lattice_angstrom": [[0.0, 4.974, 0.0], [-12.424, 0.0, 0.0], [5.374, -2.674, 37.647]], "species": ["Pd", "Pd", "Pd", "Pd", "Pd", "Pd", "Pd", "Pd", "Pd", "Pd", "Pd", "Pd", "Pd", "Pd", "Al", "Al", "Al", "Al", "N", "N", "N", "N", "Al", "N", "N", "N", "Al", "N", "Al", "Al", "N", "Al", "Al", "Al", "Al", "N", "N", "N", "N", "N", "N", "N", "Al", "Al", "Al", "Al", "Al", "N", "Al", "N", "Al", "N", "Al", "N", "Al", "N", "Al", "N", "Al", "N", "Al", "N", "Al", "N", "Al", "N", "Al", "N", "Al", "N", "Al", "N", "Al", "N", "Al", "N", "Al", "N", "Al", "N", "Al", "N", "Al", "N", "Al", "N", "Al", "N", "Al", "N", "Al", "N", "Al", "N", "Al", "N", "Al", "N", "Al", "N", "Al", "N", "Al", "N", "Al", "N", "Al", "N", "Al", "N", "Al", "N", "Al", "N", "Al", "N", "Al", "N", "Al", "N", "Al", "N", "Al", "N", "Al", "N", "Al", "Al", "Al", "Al", "N", "N", "N", "N", "N", "N", "N", "Al", "Al", "Al", "N", "Al", "Al", "Al", "Al", "N", "N", "N", "N", "Al", "N", "N", "N", "N", "Al", "Al", "Al", "Al", "Pd", "Pd", "Pd", "Pd", "Pd", "Pd", "Pd", "Pd", "Pd", "Pd", "Pd", "Pd", "Pd", "Pd", "Pd", "Pd", "Pd", "Pd", "Pd", "Pd", "Pd", "Pd", "Pd", "Pd", "Pd", "Pd", "Pd", "Pd", "Pd", "Pd", "Pd", "Pd", "Pd", "Pd", "Pd", "Pd", "Pd", "Pd", "Pd"], "cartesian_positions_angstrom": [[-9.978, 1.556, -15.359], [-12.307, 5.211, -15.302], [-2.348, 4.142, -15.188], [-7.482, 2.416, -15.235], [-4.916, 3.242, -15.192], [-6.994, 4.948, -13.803], [-4.309, 0.492, -13.649], [-9.672, 4.253, -13.996], [-1.634, 0.947, -13.322], [-0.349, 3.425, -13.27], [-11.349, 1.205, -13.069], [-3.339, 2.976, -13.068], [-6.13, 2.49, -12.95], [-8.805, 1.979, -12.899], [-6.206, 5.024, -11.26], [-3.111, 0.062, -11.226], [-9.309, 4.978, -11.277], [-12.449, 4.997, -11.17], [-9.291, 3.111, -11.164], [-0.005, 3.14, -11.164], [-6.202, 3.165, -11.036], [-3.107, 3.172, -11.05], [-10.861, 2.506, -10.37], [-4.664, 0.638, -10.319], [-10.855, 0.61, -10.329], [-1.563, 0.639, -10.293], [-1.54, 2.517, -10.324], [-7.764, 0.608, -10.328], [-7.765, 2.5, -10.293], [-4.652, 2.514, -10.274], [-10.87, 3.085, -8.544], [-4.662, 4.988, -8.52], [-10.865, 4.98, -8.527], [-1.558, 4.987, -8.506], [-7.764, 4.978, -8.527], [-1.547, 3.095, -8.51], [-7.768, 3.086, -8.496], [-4.657, 3.096, -8.48], [-12.418, 0.602, -7.629], [-3.109, 0.606, -7.62], [-6.215, 0.602, -7.625], [-9.318, 0.599, -7.629], [-12.417, 2.503, -7.631], [-9.325, 2.498, -7.627], [-3.099, 2.504, -7.614], [-6.215, 2.501, -7.611], [-6.212, 0.013, -5.829], [-6.213, 3.089, -5.82], [-3.107, 0.014, -5.826], [-3.103, 3.09, -5.821], [0.002, 0.014, -5.831], [0.002, 3.088, -5.832], [-9.318, 0.013, -5.832], [-9.321, 3.087, -5.83], [-7.765, 2.501, -4.931], [-7.765, 0.602, -4.931], [-4.659, 2.501, -4.931], [-4.659, 0.602, -4.931], [-1.553, 2.501, -4.931], [-1.553, 0.602, -4.931], [-10.871, 2.501, -4.931], [-10.871, 0.602, -4.931], [-4.659, 0.014, -3.138], [-4.659, 3.089, -3.138], [-1.553, 0.014, -3.138], [-1.553, 3.089, -3.138], [-10.871, 0.014, -3.138], [-10.871, 3.089, -3.138], [-7.765, 0.014, -3.138], [-7.765, 3.089, -3.138], [-6.212, 2.501, -2.242], [-6.212, 0.602, -2.242], [-3.106, 2.501, -2.242], [-3.106, 0.602, -2.242], [0.0, 2.501, -2.242], [0.0, 0.602, -2.242], [-9.318, 2.501, -2.242], [-9.318, 0.602, -2.242], [-3.106, 0.014, -0.448], [-3.106, 3.089, -0.448], [0.0, 0.014, -0.448], [0.0, 3.089, -0.448], [-9.318, 0.014, -0.448], [-9.318, 3.089, -0.448], [-6.212, 0.014, -0.448], [-6.212, 3.089, -0.448], [-4.659, 2.501, 0.448], [-4.659, 0.602, 0.448], [-1.553, 2.501, 0.448], [-1.553, 0.602, 0.448], [-10.871, 2.501, 0.448], [-10.871, 0.602, 0.448], [-7.765, 2.501, 0.448], [-7.765, 0.602, 0.448], [-1.553, 0.014, 2.242], [-1.553, 3.089, 2.242], [-10.871, 0.014, 2.242], [-10.871, 3.089, 2.242], [-7.765, 0.014, 2.242], [-7.765, 3.089, 2.242], [-4.659, 0.014, 2.242], [-4.659, 3.089, 2.242], [-3.106, 2.501, 3.138], [-3.106, 0.602, 3.138], [0.0, 2.501, 3.138], [0.0, 0.602, 3.138], [-9.318, 2.501, 3.138], [-9.318, 0.602, 3.138], [-6.212, 2.501, 3.138], [-6.212, 0.602, 3.138], [0.0, 0.014, 4.931], [0.0, 3.089, 4.931], [-9.318, 0.014, 4.931], [-9.318, 3.089, 4.931], [-6.212, 0.014, 4.931], [-6.212, 3.089, 4.931], [-3.106, 0.014, 4.931], [-3.106, 3.089, 4.931], [-1.553, 2.501, 5.827], [-1.551, 0.605, 5.817], [-10.868, 2.5, 5.833], [-10.868, 0.601, 5.831], [-7.764, 2.499, 5.833], [-7.768, 0.599, 5.831], [-4.658, 2.501, 5.829], [-4.66, 0.604, 5.817], [-4.661, 4.99, 7.608], [-1.545, 4.994, 7.607], [-7.772, 4.984, 7.629], [-10.859, 4.988, 7.63], [-1.549, 3.095, 7.62], [-4.655, 3.092, 7.624], [-10.857, 3.087, 7.632], [-7.76, 3.084, 7.63], [-3.103, 0.615, 8.47], [-6.214, 0.601, 8.494], [-12.418, 0.61, 8.496], [-12.422, 2.503, 8.511], [-3.101, 2.506, 8.522], [-6.202, 2.493, 8.524], [-9.316, 0.593, 8.55], [-9.304, 2.489, 8.534], [-3.101, 5.01, 10.261], [-6.212, 4.989, 10.291], [-12.414, 5.005, 10.301], [-12.412, 3.13, 10.303], [-3.09, 3.137, 10.324], [-6.189, 3.101, 10.324], [-9.28, 3.088, 10.339], [-9.308, 4.98, 10.383], [-4.65, 0.691, 11.02], [-1.556, 0.703, 11.02], [-10.885, 0.65, 11.141], [-7.739, 0.621, 11.165], [-10.867, 2.507, 11.165], [-1.533, 2.558, 11.222], [-4.633, 2.539, 11.253], [-7.725, 2.485, 11.264], [-7.327, 4.428, 12.902], [-4.59, 0.063, 12.95], [-1.884, 0.534, 13.023], [-11.593, 0.868, 13.142], [-10.231, 3.577, 13.29], [-0.771, 3.158, 13.671], [-3.632, 2.616, 13.732], [-6.377, 1.962, 13.744], [-9.047, 1.054, 13.961], [-5.745, 4.238, 15.149], [-8.288, 3.336, 15.191], [-3.19, 0.095, 15.231], [-0.671, 0.972, 15.33], [-10.806, 2.244, 15.436], [-0.173, 3.694, 16.568], [-10.14, 4.773, 16.462], [-2.583, 2.703, 16.333], [-5.1, 1.811, 16.22], [-7.638, 0.864, 16.283], [-2.006, 0.336, 17.657], [-11.942, 1.303, 17.765], [-4.494, 4.36, 17.532], [-6.988, 3.384, 17.519], [-9.443, 2.33, 17.7], [-3.891, 1.962, 18.707], [-1.391, 2.892, 18.908], [-6.393, 0.962, 18.667], [-8.82, -0.119, 18.893], [-11.288, 3.846, 18.998], [-5.786, 3.529, 19.891], [-3.287, 4.51, 19.958], [-8.211, 2.412, 20.05], [-10.69, 1.403, 20.133], [-0.789, 0.475, 20.09], [-7.513, -0.012, 21.355], [-5.131, 1.15, 21.038], [-9.997, 3.916, 21.501], [-12.568, 3.022, 21.406], [-2.683, 2.135, 21.252]]}}], "run_times": ["structure search with the learned potential PET-MAD, 3 runs (143 to 199 atoms): 678 to 947 s each on 16 vCPUs (AMD EPYC).", "r²SCAN relaxation in our DFT code, 2 runs (197 to 199 atoms): 136 to 330 s each on 16 vCPUs (AMD EPYC).", "r²SCAN single point in our DFT code (199 atoms): 2,323 s on 16 vCPUs (Intel Xeon).", "r²SCAN single point in our DFT code (197 atoms): 207 s on 16 vCPUs (Intel Xeon)."]}